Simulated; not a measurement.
{"formula": "HfO2", "space_group": "I4_1/amd", "property": "effective masses", "method": {"name": "r²SCAN without spin–orbit coupling or phonons, as the bare bands' conductivity masses, averaged over each edge's carriers at 300 K", "program": "The DFT code and BoltzTraP2 26.3.1", "known_error": "In our tests against HSE06 with spin–orbit coupling, r²SCAN's mean masses were 8% off for the electrons of 12 semiconductors and 13% off for the holes of nine, which were mostly too light."}, "notes": ["A carrier's mass is the harmonic mean over directions.", "The distance to the next band is the least at one k-point, among the states within 0.1 eV of the edge.", "Coordinates of k are in the reciprocal axes of the conventional cell.", "The remaining notes are on the crystal's structure and ground state.", "The gap in r²SCAN is typically 20 to 30% too narrow, by our tests."], "structure": {"origin_choice": 2, "cell": {"a": 3.993, "c": 10.546}, "sites": [["Hf", "4a", 0, 0.75, 0.125], ["O", "8e", 0, 0.25, 0.0771]], "relaxed_in": "r²SCAN", "starting_structure": "a calculated one from the Open Quantum Materials Database"}, "values": {"electron_mass_mₑ": 0.64, "electron_masses_by_direction_mₑ": {"in the ab plane": 0.48, "along c": 2.0}, "electron_density_of_states_mass_mₑ": 0.76, "effective_density_of_conduction_states_at_300_K_per_cm3": 1.7e+19, "conduction_bottom_at": "Γ", "distance_to_the_next_conduction_band_eV": 0.96, "hole_mass_mₑ": 1.7, "hole_masses_by_direction_mₑ": {"in the ab plane": 1.6, "along c": 2.2}, "hole_density_of_states_mass_mₑ": 3.9, "effective_density_of_valence_states_at_300_K_per_cm3": 2e+20, "valence_top_at": "zone-boundary point k = (0, 0, 1)", "distance_to_the_next_valence_band_eV": 0.0}, "ground_state": {"method": "r²SCAN", "program": "dft", "energy_above_hull_meV_per_atom": 33, "magnetic_order": "none"}, "notes_on_the_results": {"notes": ["Two bands meet at the valence top, to within 5 meV.", "The remaining notes are on the crystal's structure and ground state.", "The crystal lies 33 meV per atom above another structure of this formula, a measured one (COD 1528988) in space group P2_1/c."]}, "run_times": {"this_property": ["r²SCAN single point with band energies, 5 runs (6 atoms, 128 k-points): from 8 s (bands at 87 k-points) to 19 s (bands at 320 k-points) on 4 vCPUs (AMD EPYC), summing to 67 s.", "BoltzTraP2, band interpolation and Boltzmann transport (6 atoms, 5 bands, 577 irreducible k-points): 11 s on 4 vCPUs (Intel Xeon).", "Together these used 5.2 vCPU-minutes."]}}